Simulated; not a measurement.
{"formula": "Ti13Fe2", "space_group": "P-1", "property": "relaxed structure and formation energy", "method": {"name": "r²SCAN", "program": "dft", "known_error": "On magnetic metals in our tests, it missed measured formation enthalpies by 0.08 eV per atom and volumes by 2% on average. Its competing phases and elements may have used any of our builds. Put on one zero, their energies agreed within 0.13 meV per atom in nine of ten, but about one magnetic run in fifty ended in another state."}, "notes": ["A learned potential took the relaxation's first steps, and DFT finished it. No distortion of lower symmetry was looked for, except any that an order of spins or orbitals brings, so the crystal may be unstable against one.", "The hull is built from a list of measured and predicted phases of these elements, in the same method. Most of those were relaxed by a learned potential and then loosely by DFT, which in a few left the potential's cell as it was.", "In our tests the cohesive energies of 22 transition metals missed by 0.4 eV per atom on average, and a compound carries its elements' errors in proportion.", "The states at the Fermi level are averaged over about 0.1 eV.", "A label such as Ti1 counts that element's sites, in the structure's order.", "The formation energy is relative to ω-Ti (lower in r²SCAN than its usual form) and ferromagnetic bcc Fe.", "Our list of phases has no other structure of this formula, so none was compared.", "r²SCAN puts the magnetic metals Cr, Fe and Co too low in energy beside many of their compounds, so one that has been made can seem unstable, most of all where that element is among its competing phases. In our tests, the formation energies of CoSb, Co₂P, Zr₂Co, HfCo₂, FeGe, FeSi and Cr₃Si lay about 0.1 to 0.2 eV per atom above measured ones, but those of Pt's alloys with Cr or Fe (CrPt₃, FePt, FePt₃ and Fe₃Pt) lay about as far below."], "caution": "Some of these results are doubtful; see the notes after them.", "structure": {"cell": {"a": 5.42, "b": 6.897, "c": 7.548, "alpha": 117.15, "beta": 91.96, "gamma": 100.21}, "sites": [["Ti", "1a", 0, 0, 0], ["Ti", "2i", 0.0396, 0.439, 0.6671], ["Ti", "2i", 0.2033, 0.022, 0.6416], ["Ti", "2i", 0.2459, 0.4029, 0.004], ["Ti", "2i", 0.2557, 0.8614, 0.2265], ["Ti", "2i", 0.4317, 0.796, 0.8484], ["Ti", "2i", 0.4685, 0.6517, 0.4234], ["Fe", "2i", 0.1906, 0.2496, 0.3339]], "relaxed_in": "r²SCAN", "before_relaxation": {"source": "a calculated one from the Alexandria database", "space_group": "P-1", "cell": {"a": 5.401, "b": 6.878, "c": 7.571, "alpha": 116.79, "beta": 91.46, "gamma": 100.16}, "sites": [["Ti", "1a", 0, 0, 0], ["Ti", "2i", 0.0414, 0.4425, 0.6682], ["Ti", "2i", 0.2021, 0.0191, 0.6394], ["Ti", "2i", 0.2427, 0.4014, 0.0013], ["Ti", "2i", 0.2578, 0.8596, 0.2245], ["Ti", "2i", 0.4323, 0.7954, 0.8492], ["Ti", "2i", 0.4689, 0.6515, 0.4228], ["Fe", "2i", 0.1873, 0.2476, 0.3332]]}}, "values": {"formation_energy_eV_per_atom": 0.052, "energy_above_hull_meV_per_atom": 113, "cohesive_energy_eV_per_atom": 4.63, "band_gap_eV": 0.0, "states_at_fermi_level_per_eV_per_atom": 0.97, "unenhanced_sommerfeld_coefficient_mJ_per_K2_per_mol_of_atoms": 2.29, "density_g_per_cm3": 4.98, "volume_Å3_per_atom": 16.33, "magnetic_order": "antiferromagnetic", "kind_of_order_is_decided_in_this_method": true, "net_moment_μB_per_formula_unit": 0.0, "dimensions_of_bonding": 3, "is_polar": false, "nearest_neighbours_Å": {"Ti–Fe": 2.33, "Ti–Ti": 2.64}, "neighbours": {"Ti1": "2 Fe at 2.37 Å (180° apart) and 10 Ti at 2.75 to 3.09 Å", "Ti2": "2 Fe at 2.49 and 2.67 Å and 9 Ti at 2.70 to 3.08 Å", "Ti3, Ti5 and Ti6": "1 Fe at 2.49 to 2.65 Å and 11 Ti at 2.64 to 3.43 Å", "Ti4": "13 Ti at 2.76 to 3.58 Å and 1 Fe at 3.12 Å", "Ti7": "2 Fe at 2.33 and 2.68 Å and 10 Ti at 2.70 to 3.22 Å", "Fe": "9 Ti (8 at 2.33 to 2.68 and 1 at 3.12 Å)"}, "lowest_mixture_of_other_formulas": [{"formula": "Ti", "share_of_atoms": 0.733}, {"formula": "TiFe", "space_group": "Pm-3m", "share_of_atoms": 0.267, "formation_energy_eV_per_atom": -0.228, "structure_is_from": "the Materials Project"}], "energy_above_that_mixture_meV_per_atom": 113}, "notes_on_the_results": {"notes": ["DFT often gives a metal weak moments that the real one lacks, so this one's may not be real."]}, "run_times": {"relaxation_and_ground_state": ["The learned potential PET-OMat, first guess at the structure, which DFT may not use (15 atoms): 8 s on 4 vCPUs (AMD EPYC).", "r²SCAN single point, 32 runs: from 19 s (15 atoms, 45 k-points, spin-polarised) to 5.3 min (30 atoms, 210 k-points, spin-polarised) on 16 vCPUs, summing to 68 min.", "r²SCAN relaxation, 5 runs (spin-polarised): from 3.7 min (30 atoms, 216 k-points, 9 steps) to 5.2 min (15 atoms, 175 k-points, 9 steps) on 16 vCPUs, summing to 23 min.", "r²SCAN single point, 2 runs (15 atoms, spin-polarised, light settings): 1.7 min (160 k-points) and 2.5 min (175 k-points) on 16 vCPUs (Intel Xeon).", "r²SCAN single point with band energies, 2 runs (30 atoms, 216 k-points, bands at 136 k-points, spin-polarised): 5.5 to 5.7 min each on 16 vCPUs (Intel Xeon).", "Together these used 28 vCPU-hours."]}}